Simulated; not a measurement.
{"formula": "Y6Rh2S", "space_group": "P2_1/c", "property": "electric field gradients and quadrupole couplings", "method": {"name": "r²SCAN", "program": "dft", "known_error": "In our tests on 74 crystals, none a known magnet or with a U, 83 quadrupole couplings lay typically 10% from the measured ones, but small ones can be far off, and in four salts with nearly degenerate d orbitals Fe's Mössbauer splittings were mostly 1.6 to 3 times too large."}, "notes": ["The gradients are for atoms at rest. Vzz is the tensor's principal value of largest size. A coupling is the size of eQVzz/h, for the isotope's tabulated quadrupole moment Q (Stone, IAEA, INDC(NDS)-0833, 2021). A site's number counts its element's sites in the structure's order.", "The gradients are those of the magnetic state, whose order, uneven filling of the orbitals or slight distortion can give a site a gradient or an asymmetry that the structure's symmetry forbids. Where it makes a site's atoms differ, the largest is given. An NQR line leaves out the hyperfine field of that order, which would split it."], "caution": "Some of these results are doubtful; see the notes after them.", "structure": {"cell": {"a": 6.57, "b": 7.139, "c": 11.687, "beta": 121.41}, "sites": [["Y", "4e", 0.1046, 0.0503, 0.2548], ["Y", "4e", 0.2559, 0.6691, 0.0756], ["Y", "4e", 0.4053, 0.1817, 0.0696], ["Rh", "4e", 0.314, 0.1108, 0.7688], ["S", "2a", 0, 0, 0]], "relaxed_in": "r²SCAN", "starting_structure": "a calculated one from the Alexandria database"}, "values": {"sites": {"Y1": {"Vzz_1e21_V_per_m2": 4.39, "asymmetry": 0.1}, "Y2": {"Vzz_1e21_V_per_m2": 4.65, "asymmetry": 0.35}, "Y3": {"Vzz_1e21_V_per_m2": 2.81, "asymmetry": 0.37}, "Rh": {"Vzz_1e21_V_per_m2": 10.5, "asymmetry": 0.69}, "S": {"Vzz_1e21_V_per_m2": -1.29, "asymmetry": 0.71, "Vzz_axis": "towards a neighbouring Y", "isotope": "33S", "quadrupole_coupling_size_MHz": 2.16, "highest_NQR_line_MHz": 1.17}}}, "ground_state": {"method": "r²SCAN", "program": "dft", "energy_above_hull_meV_per_atom": 60, "magnetic_order": "ferromagnetic", "kind_of_order_is_decided_in_this_method": false}, "notes_on_the_results": {"notes": ["By Löwdin's projections, S's p orbital along the axis of Vzz holds 1.58 electrons, and the two across it 1.57 each on average. These counts move charge from anions to cations, so they compare only between sites with like neighbours, and to about 0.03 electron. In our tests an imbalance of under 0.2 electron followed the gradient poorly.", "At Y1, Y2, Y3 and Rh, a coarser mesh of k-points may change the gradient by up to a quarter, or by 0.04 × 10²¹ V/m² where it is small.", "The remaining notes are on the crystal's structure and ground state.", "The magnetic order is undecided, since the lowest states are too close to rank with confidence. DFT often gives a metal weak moments that the real one lacks, so this one's may not be real."]}, "run_times": {"this_property": ["r²SCAN single point with electric field gradients, 2 runs (18 atoms, spin-polarised): 2.4 min (200 k-points) and 2.9 min (420 k-points) on 16 vCPUs (Intel Xeon).", "r²SCAN single point (18 atoms, 200 k-points, spin-polarised): 2.6 min on 16 vCPUs (Intel Xeon).", "Together these used 2.1 vCPU-hours."]}}